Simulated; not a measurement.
{"formula": "KC3O4N3", "space_group": "C2/m", "property": "Seebeck coefficient against doping and temperature", "of": {"carriers": "holes"}, "method": {"name": "Boltzmann equation at a constant relaxation time, on r²SCAN's bands with spin–orbit coupling", "program": "The DFT code and BoltzTraP2 26.3.1", "known_error": "In our only tests with gaps over 1 eV in r²SCAN, on three oxides and TiCoSb, whose gaps reach 2.2 eV, it fell short of all 14 measured coefficients, typically by a third."}, "notes": ["BoltzTraP2 interpolated the bands from 168 k-points that symmetry leaves distinct, and misses further points near the edges by about 1 meV.", "Each mass is that of one parabolic band with as many holes and the same conductivity or Seebeck coefficient. Those are of the holes alone, and count the undoped crystal's own among them.", "The values without an axis are for grains of all orientations side by side. In so low a symmetry the axes are the conductivity's principal ones, which are found anew at each doping and temperature.", "While one sign of carrier conducts, the coefficient depends on how the relaxation time changes with energy, and not on its length. The second set of values has scattering in proportion to the density of states, which in doped crystals missed measurements by more, nearly always falling short, and sometimes had the wrong sign.", "The highest power factor is sought among the dopings of 10¹⁷ to 10²¹ per cm³ that give the coefficient the carriers' own sign, and leave the Fermi level within 0.5 eV of the gap.", "Doping only moves the Fermi level in the static crystal's bands, which is crude at 10²¹ per cm³. Phonon drag and polarons are left out, and whether the crystal can be so doped or so heated isn't calculated.", "The remaining notes are on the crystal's structure and ground state.", "The gap in r²SCAN is typically 20 to 30% too narrow, by our tests."], "caution": "Some of these results are doubtful; see the notes after them.", "values": {"net_doping_per_cm3": [1e+18, 1e+19, 1e+20, 1e+21], "seebeck_coefficient_microvolt_per_K": {"300 K": [525, 329, 149, 41], "600 K": [619, 421, 230, 77], "900 K": [587, 472, 278, 102]}, "seebeck_coefficient_with_scattering_by_density_of_states_microvolt_per_K": {"300 K": [469, 274, 101, -4], "600 K": [556, 359, 169, 21], "900 K": [567, 410, 216, 51]}, "seebeck_coefficient_by_axis_microvolt_per_K": {"best conducting": {"300 K": [527, 330, 150, 47], "600 K": [623, 426, 235, 86], "900 K": [660, 480, 285, 112]}, "second": {"300 K": [521, 325, 144, 27], "600 K": [608, 410, 218, 58], "900 K": [516, 456, 262, 83]}, "third": {"300 K": [530, 334, 154, 49], "600 K": [630, 432, 242, 85], "900 K": [563, 484, 290, 109]}}, "conductivity_over_relaxation_time_1e18_per_ohm_m_s": {"300 K": [0.022, 0.22, 2.1, 14], "600 K": [0.019, 0.18, 1.8, 13], "900 K": [0.017, 0.15, 1.5, 11]}, "conductivity_over_relaxation_time_by_axis_1e18_per_ohm_m_s": {"best conducting": {"300 K": [0.028, 0.28, 2.6, 19], "600 K": [0.024, 0.24, 2.3, 18], "900 K": [0.022, 0.2, 2.0, 16]}, "second": {"300 K": [0.026, 0.26, 2.4, 14], "600 K": [0.021, 0.21, 2.0, 12], "900 K": [0.019, 0.16, 1.6, 10]}, "third": {"300 K": [0.011, 0.11, 1.1, 8.7], "600 K": [0.01, 0.1, 1.0, 8.0], "900 K": [0.01, 0.09, 0.88, 7.1]}}, "undoped_seebeck_coefficient_microvolt_per_K": {"600 K": 128, "900 K": 112}, "undoped_seebeck_coefficient_with_scattering_by_density_of_states_microvolt_per_K": {"600 K": 482, "900 K": 338}, "undoped_seebeck_coefficient_by_axis_microvolt_per_K": {"best conducting": {"600 K": -183, "900 K": -126}, "second": {"600 K": 683, "900 K": 540}, "third": {"600 K": 115, "900 K": 64}}, "undoped_conductivity_over_relaxation_time_1e18_per_ohm_m_s": {"600 K": 0.00013, "900 K": 0.0075}, "undoped_conductivity_over_relaxation_time_by_axis_1e18_per_ohm_m_s": {"best conducting": {"600 K": 0.00019, "900 K": 0.011}, "second": {"600 K": 0.00011, "900 K": 0.0066}, "third": {"600 K": 8e-05, "900 K": 0.0052}}, "undoped_carriers_of_each_sign_per_cm3": {"600 K": 3900000000000000.0, "900 K": 2.9e+17}, "fermi_level_below_the_valence_band_top_eV": {"300 K": [-0.09, -0.03, 0.05, 0.22], "600 K": [-0.25, -0.13, 0.0, 0.2], "900 K": [-0.42, -0.25, -0.06, 0.18]}, "conductivity_mass_in_electron_masses": {"300 K": [1.3, 1.3, 1.4, 2.0], "600 K": [1.5, 1.5, 1.6, 2.2], "900 K": [1.8, 1.9, 1.9, 2.6]}, "seebeck_mass_in_electron_masses": {"300 K": [1.3, 1.3, 1.3, 1.4], "600 K": [1.3, 1.3, 1.3, 1.3], "900 K": [1.3, 1.3, 1.3, 1.2]}, "highest_power_factor_over_relaxation_time_1e10_W_per_m_K2_s": {"300 K": 4.6, "600 K": 11, "900 K": 15}, "doping_at_that_power_factor_per_cm3": {"300 K": 1e+20, "600 K": 3e+20, "900 K": 4e+20}, "seebeck_coefficient_at_that_power_factor_microvolt_per_K": {"300 K": 138, "600 K": 155, "900 K": 174}, "gap_of_these_bands_eV": 1.11}, "structure": {"cell": {"a": 11.751, "b": 9.658, "c": 5.267, "beta": 112.05}, "sites": [["K", "4i", 0.1654, 0, 0.3703], ["C", "4g", 0, 0.4262, 0], ["C", "8j", 0.081, 0.3893, 0.8661], ["O", "8j", 0.0534, 0.1553, 0.8117], ["O", "8j", 0.1917, 0.2518, 0.6901], ["N", "4i", 0.3708, 0, 0.2082], ["N", "8j", 0.1105, 0.2586, 0.7871]], "relaxed_in": "r²SCAN", "starting_structure": "a measured one from the Crystallography Open Database"}, "ground_state": {"method": "r²SCAN", "program": "dft", "energy_above_hull_meV_per_atom": 700, "magnetic_order": "none"}, "notes_on_the_results": {"notes": ["The undoped crystal's own electrons and holes change the coefficient by 10 μV/K or more up to 10¹⁸ per cm³ at 900 K, and the second set's often at heavier doping and lower temperature too. Those values hang on the gap, and on giving electrons and holes the same relaxation time. r²SCAN usually makes a gap too narrow. HSE06 gives these bands a gap of 1.61 eV.", "The bands have a gap of 1.11 eV, against a gap of 1.11 eV without spin–orbit coupling.", "Within 0.3 eV of their top, the valence bands have maxima at the zone-boundary point k = (1, 0, −0.5) (one valley). Here k is in the reciprocal axes of the conventional cell. Valleys with a barrier of under 15 meV between them count as one.", "The undoped values hang on the gap, and the coefficient above all on the assumption that electrons and holes have the same relaxation time. At 600 K they hold only for a perfect crystal, since a real one's defects can outnumber so few carriers. At 600 K the coefficient can be tens of μV/K off, since the sums count no state over 18 kT from the Fermi level. At 300 K the gap is too wide for the sums to give them."]}, "run_times": {"this_property": ["r²SCAN+SOC single point with band energies, 2 runs (22 atoms, 36 k-points): 11 s (bands at 44 k-points) and 79 s (bands at 160 k-points) on 16 vCPUs.", "BoltzTraP2, band interpolation and Boltzmann transport (22 atoms, 4 bands, 168 irreducible k-points): 3 s on 4 vCPUs (Intel Xeon).", "BoltzTraP2, band interpolation and search for valleys (22 atoms, 4 bands, 168 irreducible k-points): 2 s on 4 vCPUs (Intel Xeon).", "Together these used 24 vCPU-minutes."]}}